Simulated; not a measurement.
{"material": "amorphous Nd₀.₉La₀.₁O₁.₅ on 4H-SiC", "family": "amorphous insulators on GaN and silicon carbide", "design": {"channel": "4H-SiC", "host": "Nd", "guest": "La", "share": 0.1, "nitrogen": 0}, "what": "one periodic stack of amorphous Nd₀.₉La₀.₁O₁.₅ and 4H-SiC(0001), with two interfaces", "formula": "La3Nd31C120H24O63Si120", "method": "Quenched from the melt with the learned potential PET-MAD, and partly relaxed in r²SCAN (our DFT code) with the channel's inner planes held. The barriers use this stack's line-up, HSE06 edges for the channel, and dielectric-dependent PBE0 edges for the vibrating glass. The channel is two mirrored halves, whose backs are capped with hydrogen and face each other across a gap.", "check_against_measurements": {"summary": "Barriers for holes were compared with 18 photoemission values from three groups, mostly of simple oxides on GaN. A change of insulator within one group's values was 0.63 eV off, against 1.03 eV for predicting no change, but among the metal oxides alone it was hardly better than predicting no change. Barriers for electrons failed the same check (1.6 eV off, no better than no change), and oxynitrides, the interface's own dipole and the other properties are unchecked.", "properties": {"barrier for holes": {"bar": "missed, with an error in a change of 0.63 eV, where 0.5 was allowed and predicting no change gives 1.03", "least_change_taken_as_resolved": "0.65 eV"}}, "failed": {"barrier for electrons": "an error in a change of 1.63 eV, against a bar of 0.50 and 1.60 for predicting no change"}}, "known_limit": "Against 12 measured cases on GaN and SiC, ten of this method's conduction edges were within about 0.8 eV, as often high as low. MgO's was about 3 eV too low, and that of an oxide of Al and Ti 1.5 eV too high. So a change in the barrier for electrons between insulators was no better than predicting none. Where our DFT code holds a lanthanide's 4f shell in the core, it uses pslibrary's PAW files with an added f projector. That projector was set by agreement with VASP, so a repeat in VASP isn't wholly independent.", "caveats": ["The learned potential treated Nd as La. DFT has Nd with its 4f shell in the core, so the edges leave out any 4f levels.", "By our own rule, a cell is partly crystallised if its cations' strongest Bragg peak is over half a perfect crystal's. Glassy ones have 0.15 to 0.4 of it, and some lie between.", "The hybrid's gaps of these glasses can miss those of real films by about 2 eV either way. Silica's is 9.9 eV against a measured 8.9 (Afanas'ev and Stesmans, 2000), and MgO's barriers on GaN are 2.3 eV for holes and 0.1 for electrons, against a measured 1.2 and 2.8 (Supardan and colleagues, 2019)."], "caution": "Some of these results are doubtful; see the notes after them.", "quench_ps": 13.8, "partly_crystallised": false, "strongest_bragg_peak_of_the_cations": 0.498, "barriers_ev": {"electrons": -0.265, "holes": 2.071}, "r2scan_gap_at_one_k_point_ev": 0.694, "largest_force_left_ev_angstrom": 0.035, "structure_from_learned_potential": {"lattice_angstrom": [[9.228, 5.328, 0.0], [-9.228, 5.328, 0.0], [0.0, 0.0, 46.24]], "sites_fractional": [["Si", 0.9997, 0.5016, 0.593], ["Si", 0.1675, 0.8331, 0.5951], ["Si", 0.9999, 0.9996, 0.593], ["Si", 0.1705, 0.3304, 0.5935], ["Si", 0.3371, 0.6643, 0.5929], ["Si", 0.3375, 0.1676, 0.5929], ["Si", 0.4982, 0.4969, 0.5869], ["Si", 0.6676, 0.8335, 0.5918], ["Si", 0.5024, 0.0001, 0.5939], ["Si", 0.6698, 0.3383, 0.5914], ["Si", 0.8297, 0.6643, 0.5931], ["Si", 0.8347, 0.1672, 0.5944], ["C", 0.1697, 0.668, 0.5802], ["C", 0.3341, 0.9984, 0.5801], ["C", 0.1686, 0.1646, 0.5791], ["C", 0.3312, 0.4977, 0.5777], ["C", 0.5008, 0.8335, 0.579], ["C", 0.5005, 0.3313, 0.5773], ["C", 0.6668, 0.6667, 0.5778], ["C", 0.8342, 0.0011, 0.5791], ["C", 0.6683, 0.1677, 0.5797], ["C", 0.8357, 0.5029, 0.5781], ["C", 0.9999, 0.8314, 0.5802], ["C", 0.0023, 0.3335, 0.5802], ["Si", 0.1672, 0.6673, 0.5389], ["Si", 0.333, 0.9992, 0.5389], ["Si", 0.1667, 0.1661, 0.5385], ["Si", 0.3325, 0.4995, 0.5375], ["Si", 0.4999, 0.8337, 0.5384], ["Si", 0.4997, 0.3327, 0.5372], ["Si", 0.6668, 0.6667, 0.5374], ["Si", 0.8336, 0.0007, 0.5385], ["Si", 0.6671, 0.1665, 0.5387], ["Si", 0.8341, 0.5008, 0.538], ["Si", 0.0003, 0.8329, 0.5389], ["Si", 0.0002, 0.3331, 0.539], ["C", 0.1667, 0.5, 0.5247], ["C", 0.3333, 0.8333, 0.5247], ["C", 0.1667, 1.0, 0.5247], ["C", 0.3333, 0.3333, 0.5247], ["C", 0.5, 0.6667, 0.5247], ["C", 0.5, 0.1667, 0.5247], ["C", 0.6667, 0.5, 0.5247], ["C", 0.8333, 0.8333, 0.5247], ["C", 0.6667, 1.0, 0.5247], ["C", 0.8333, 0.3333, 0.5247], ["C", 0.0, 0.6667, 0.5247], ["C", 0.0, 0.1667, 0.5247], ["Si", 0.1667, 0.5, 0.4837], ["Si", 0.3333, 0.8333, 0.4837], ["Si", 0.1667, 1.0, 0.4837], ["Si", 0.3333, 0.3333, 0.4837], ["Si", 0.5, 0.6667, 0.4837], ["Si", 0.5, 0.1667, 0.4837], ["Si", 0.6667, 0.5, 0.4837], ["Si", 0.8333, 0.8333, 0.4837], ["Si", 0.6667, 1.0, 0.4837], ["Si", 0.8333, 0.3333, 0.4837], ["Si", 0.0, 0.6667, 0.4837], ["Si", 0.0, 0.1667, 0.4837], ["C", 0.1667, 0.6667, 0.4701], ["C", 0.3333, 0.0, 0.4701], ["C", 0.1667, 0.1667, 0.4701], ["C", 0.3333, 0.5, 0.4701], ["C", 0.5, 0.8333, 0.4701], ["C", 0.5, 0.3333, 0.4701], ["C", 0.6667, 0.6667, 0.4701], ["C", 0.8333, 0.0, 0.4701], ["C", 0.6667, 0.1667, 0.4701], ["C", 0.8333, 0.5, 0.4701], ["C", 0.0, 0.8333, 0.4701], ["C", 0.0, 0.3333, 0.4701], ["Si", 0.1667, 0.6667, 0.4293], ["Si", 0.3333, 0.0, 0.4293], ["Si", 0.1667, 0.1667, 0.4293], ["Si", 0.3333, 0.5, 0.4293], ["Si", 0.5, 0.8333, 0.4293], ["Si", 0.5, 0.3333, 0.4293], ["Si", 0.6667, 0.6667, 0.4293], ["Si", 0.8333, 0.0, 0.4293], ["Si", 0.6667, 0.1667, 0.4293], ["Si", 0.8333, 0.5, 0.4293], ["Si", 0.0, 0.8333, 0.4293], ["Si", 0.0, 0.3333, 0.4293], ["C", 1.0, 0.5, 0.4158], ["C", 0.1667, 0.8333, 0.4158], ["C", 0.0, 0.0, 0.4158], ["C", 0.1667, 0.3333, 0.4158], ["C", 0.3333, 0.6667, 0.4158], ["C", 0.3333, 0.1667, 0.4158], ["C", 0.5, 0.5, 0.4158], ["C", 0.6667, 0.8333, 0.4158], ["C", 0.5, 1.0, 0.4158], ["C", 0.6667, 0.3333, 0.4158], ["C", 0.8333, 0.6667, 0.4158], ["C", 0.8333, 0.1667, 0.4158], ["Si", 1.0, 0.5, 0.3748], ["Si", 0.1667, 0.8333, 0.3748], ["Si", 0.0, 0.0, 0.3748], ["Si", 0.1667, 0.3333, 0.3748], ["Si", 0.3333, 0.6667, 0.3748], ["Si", 0.3333, 0.1667, 0.3748], ["Si", 0.5, 0.5, 0.3748], ["Si", 0.6667, 0.8333, 0.3748], ["Si", 0.5, 1.0, 0.3748], ["Si", 0.6667, 0.3333, 0.3748], ["Si", 0.8333, 0.6667, 0.3748], ["Si", 0.8333, 0.1667, 0.3748], ["C", 0.1667, 0.6667, 0.3612], ["C", 0.3333, 0.0, 0.3612], ["C", 0.1667, 0.1667, 0.3612], ["C", 0.3333, 0.5, 0.3612], ["C", 0.5, 0.8333, 0.3612], ["C", 0.5, 0.3333, 0.3612], ["C", 0.6667, 0.6667, 0.3612], ["C", 0.8333, 0.0, 0.3612], ["C", 0.6667, 0.1667, 0.3612], ["C", 0.8333, 0.5, 0.3612], ["C", 0.0, 0.8333, 0.3612], ["C", 0.0, 0.3333, 0.3612], ["H", 0.1667, 0.6667, 0.3381], ["H", 0.3333, 0.0, 0.3381], ["H", 0.1667, 0.1667, 0.3381], ["H", 0.3333, 0.5, 0.3381], ["H", 0.5, 0.8333, 0.3381], ["H", 0.5, 0.3333, 0.3381], ["H", 0.6667, 0.6667, 0.3381], ["H", 0.8333, 0.0, 0.3381], ["H", 0.6667, 0.1667, 0.3381], ["H", 0.8333, 0.5, 0.3381], ["H", 0.0, 0.8333, 0.3381], ["H", 0.0, 0.3333, 0.3381], ["Si", 0.9977, 0.5084, 0.0011], ["Si", 0.1751, 0.835, 0.0002], ["Si", 0.007, 0.0013, 0.9973], ["Si", 0.1612, 0.333, 0.9991], ["Si", 0.3243, 0.6572, 0.001], ["Si", 0.3401, 0.1654, 0.9997], ["Si", 0.4875, 0.4911, 0.0005], ["Si", 0.6565, 0.824, 0.9977], ["Si", 0.5008, 0.9991, 0.9998], ["Si", 0.668, 0.3448, 0.0009], ["Si", 0.8344, 0.6704, 0.9993], ["Si", 0.8313, 0.1762, 0.9977], ["C", 0.166, 0.6677, 0.0149], ["C", 0.3369, 0.0007, 0.0142], ["C", 0.1691, 0.1677, 0.0119], ["C", 0.3265, 0.4948, 0.0147], ["C", 0.496, 0.8293, 0.0129], ["C", 0.4982, 0.3329, 0.0146], ["C", 0.6619, 0.6627, 0.0123], ["C", 0.8318, 0.0004, 0.0089], ["C", 0.6656, 0.171, 0.0126], ["C", 0.833, 0.5061, 0.0148], ["C", 0.0037, 0.8358, 0.0124], ["C", 0.9971, 0.3365, 0.0129], ["Si", 0.1666, 0.6669, 0.055], ["Si", 0.3341, 0.0002, 0.0546], ["Si", 0.1671, 0.1667, 0.0537], ["Si", 0.3319, 0.4987, 0.0549], ["Si", 0.4994, 0.8325, 0.0541], ["Si", 0.4995, 0.3331, 0.0549], ["Si", 0.6657, 0.666, 0.0539], ["Si", 0.8331, 0.0001, 0.0529], ["Si", 0.6667, 0.1676, 0.054], ["Si", 0.8333, 0.5013, 0.055], ["Si", 0.0008, 0.834, 0.0539], ["Si", 0.9994, 0.3337, 0.0541], ["C", 0.1667, 0.5, 0.0679], ["C", 0.3333, 0.8333, 0.0679], ["C", 0.1667, 1.0, 0.0679], ["C", 0.3333, 0.3333, 0.0679], ["C", 0.5, 0.6667, 0.0679], ["C", 0.5, 0.1667, 0.0679], ["C", 0.6667, 0.5, 0.0679], ["C", 0.8333, 0.8333, 0.0679], ["C", 0.6667, 1.0, 0.0679], ["C", 0.8333, 0.3333, 0.0679], ["C", 0.0, 0.6667, 0.0679], ["C", 0.0, 0.1667, 0.0679], ["Si", 0.1667, 0.5, 0.1089], ["Si", 0.3333, 0.8333, 0.1089], ["Si", 0.1667, 1.0, 0.1089], ["Si", 0.3333, 0.3333, 0.1089], ["Si", 0.5, 0.6667, 0.1089], ["Si", 0.5, 0.1667, 0.1089], ["Si", 0.6667, 0.5, 0.1089], ["Si", 0.8333, 0.8333, 0.1089], ["Si", 0.6667, 1.0, 0.1089], ["Si", 0.8333, 0.3333, 0.1089], ["Si", 0.0, 0.6667, 0.1089], ["Si", 0.0, 0.1667, 0.1089], ["C", 0.1667, 0.6667, 0.1225], ["C", 0.3333, 0.0, 0.1225], ["C", 0.1667, 0.1667, 0.1225], ["C", 0.3333, 0.5, 0.1225], ["C", 0.5, 0.8333, 0.1225], ["C", 0.5, 0.3333, 0.1225], ["C", 0.6667, 0.6667, 0.1225], ["C", 0.8333, 0.0, 0.1225], ["C", 0.6667, 0.1667, 0.1225], ["C", 0.8333, 0.5, 0.1225], ["C", 0.0, 0.8333, 0.1225], ["C", 0.0, 0.3333, 0.1225], ["Si", 0.1667, 0.6667, 0.1634], ["Si", 0.3333, 0.0, 0.1634], ["Si", 0.1667, 0.1667, 0.1634], ["Si", 0.3333, 0.5, 0.1634], ["Si", 0.5, 0.8333, 0.1634], ["Si", 0.5, 0.3333, 0.1634], ["Si", 0.6667, 0.6667, 0.1634], ["Si", 0.8333, 0.0, 0.1634], ["Si", 0.6667, 0.1667, 0.1634], ["Si", 0.8333, 0.5, 0.1634], ["Si", 0.0, 0.8333, 0.1634], ["Si", 0.0, 0.3333, 0.1634], ["C", 1.0, 0.5, 0.1769], ["C", 0.1667, 0.8333, 0.1769], ["C", 0.0, 0.0, 0.1769], ["C", 0.1667, 0.3333, 0.1769], ["C", 0.3333, 0.6667, 0.1769], ["C", 0.3333, 0.1667, 0.1769], ["C", 0.5, 0.5, 0.1769], ["C", 0.6667, 0.8333, 0.1769], ["C", 0.5, 1.0, 0.1769], ["C", 0.6667, 0.3333, 0.1769], ["C", 0.8333, 0.6667, 0.1769], ["C", 0.8333, 0.1667, 0.1769], ["Si", 1.0, 0.5, 0.2178], ["Si", 0.1667, 0.8333, 0.2178], ["Si", 0.0, 0.0, 0.2178], ["Si", 0.1667, 0.3333, 0.2178], ["Si", 0.3333, 0.6667, 0.2178], ["Si", 0.3333, 0.1667, 0.2178], ["Si", 0.5, 0.5, 0.2178], ["Si", 0.6667, 0.8333, 0.2178], ["Si", 0.5, 1.0, 0.2178], ["Si", 0.6667, 0.3333, 0.2178], ["Si", 0.8333, 0.6667, 0.2178], ["Si", 0.8333, 0.1667, 0.2178], ["C", 0.1667, 0.6667, 0.2314], ["C", 0.3333, 0.0, 0.2314], ["C", 0.1667, 0.1667, 0.2314], ["C", 0.3333, 0.5, 0.2314], ["C", 0.5, 0.8333, 0.2314], ["C", 0.5, 0.3333, 0.2314], ["C", 0.6667, 0.6667, 0.2314], ["C", 0.8333, 0.0, 0.2314], ["C", 0.6667, 0.1667, 0.2314], ["C", 0.8333, 0.5, 0.2314], ["C", 0.0, 0.8333, 0.2314], ["C", 0.0, 0.3333, 0.2314], ["H", 0.1667, 0.6667, 0.2546], ["H", 0.3333, 0.0, 0.2546], ["H", 0.1667, 0.1667, 0.2546], ["H", 0.3333, 0.5, 0.2546], ["H", 0.5, 0.8333, 0.2546], ["H", 0.5, 0.3333, 0.2546], ["H", 0.6667, 0.6667, 0.2546], ["H", 0.8333, 0.0, 0.2546], ["H", 0.6667, 0.1667, 0.2546], ["H", 0.8333, 0.5, 0.2546], ["H", 0.0, 0.8333, 0.2546], ["H", 0.0, 0.3333, 0.2546], ["O", 0.4927, 0.3664, 0.7862], ["O", 0.076, 0.7967, 0.8468], ["O", 0.9917, 0.5081, 0.6278], ["Nd", 0.989, 0.4325, 0.8021], ["O", 0.9298, 0.8505, 0.6813], ["O", 0.0316, 0.1608, 0.6826], ["O", 0.1518, 0.602, 0.6813], ["Nd", 0.1822, 0.086, 0.6628], ["O", 0.355, 0.179, 0.6277], ["O", 0.144, 0.3258, 0.9635], ["O", 0.8098, 0.3815, 0.9027], ["O", 0.1939, 0.0184, 0.901], ["Nd", 0.5432, 0.3962, 0.7307], ["Nd", 0.5571, 0.5814, 0.6499], ["O", 0.821, 0.8028, 0.9039], ["O", 0.3791, 0.7862, 0.7389], ["O", 0.5967, 0.7658, 0.7884], ["O", 0.5094, 0.9967, 0.9643], ["O", 0.1707, 0.6822, 0.9018], ["O", 0.0658, 0.1201, 0.8092], ["O", 0.785, 0.9693, 0.7358], ["O", 0.1008, 0.7801, 0.7191], ["O", 0.9985, 0.0017, 0.6281], ["O", 0.3803, 0.9714, 0.7898], ["Nd", 0.6312, 0.5782, 0.9341], ["Nd", 0.8086, 0.1985, 0.7354], ["O", 0.8389, 0.6834, 0.9637], ["O", 0.6357, 0.8027, 0.9617], ["O", 0.8364, 0.1661, 0.6298], ["O", 0.3012, 0.6287, 0.9663], ["O", 0.2851, 0.101, 0.8398], ["Nd", 0.3449, 0.9879, 0.7358], ["La", 0.3694, 0.7449, 0.7982], ["O", 0.5829, 0.2001, 0.7434], ["O", 0.9021, 0.8269, 0.7853], ["O", 0.5052, 0.9977, 0.6292], ["Nd", 0.9504, 0.8643, 0.7334], ["Nd", 0.821, 0.9957, 0.7967], ["Nd", 0.6361, 0.7854, 0.8702], ["Nd", 0.6952, 0.6049, 0.7976], ["O", 0.5569, 0.4129, 0.6809], ["Nd", 0.8112, 0.9707, 0.6642], ["O", 0.3723, 0.0305, 0.6852], ["O", 0.657, 0.586, 0.8509], ["La", 0.1457, 0.5958, 0.7327], ["O", 0.8284, 0.1962, 0.9616], ["O", 0.4016, 0.7726, 0.8488], ["O", 0.3526, 0.6537, 0.6277], ["Nd", 0.2425, 0.5334, 0.8664], ["O", 0.7178, 0.6263, 0.7415], ["O", 0.2004, 0.8391, 0.9652], ["O", 0.4576, 0.6325, 0.9024], ["O", 0.6671, 0.3585, 0.6256], ["Nd", 0.5696, 0.2014, 0.8007], ["O", 0.0412, 0.3578, 0.7549], ["Nd", 0.3674, 0.8087, 0.6638], ["O", 0.2418, 0.4912, 0.8124], ["Nd", 0.593, 0.2025, 0.9346], ["Nd", 0.0436, 0.8085, 0.9318], ["O", 0.5596, 0.1638, 0.8544], ["O", 0.4564, 0.4668, 0.9657], ["O", 0.668, 0.8206, 0.6265], ["O", 0.1867, 0.0652, 0.7533], ["O", 0.5559, 0.7568, 0.6817], ["Nd", 0.0703, 0.0893, 0.8637], ["Nd", 0.973, 0.6697, 0.6635], ["Nd", 0.7816, 0.1898, 0.8708], ["O", 0.1882, 0.3315, 0.6282], ["La", 0.4715, 0.3342, 0.8618], ["Nd", 0.0375, 0.3615, 0.6609], ["Nd", 0.3131, 0.9333, 0.8678], ["Nd", 0.5639, 0.7362, 0.7332], ["O", 0.8159, 0.2935, 0.69], ["O", 0.2565, 0.3217, 0.8735], ["O", 0.8067, 0.6563, 0.6281], ["Nd", 0.2579, 0.24, 0.9327], ["O", 0.9955, 0.4304, 0.8536], ["O", 0.8124, 0.0038, 0.8472], ["O", 0.6726, 0.3748, 0.966], ["O", 0.3615, 0.1624, 0.9644], ["O", 0.7784, 0.1918, 0.7895], ["Nd", 0.1397, 0.9311, 0.8019], ["Nd", 0.0223, 0.4164, 0.9318], ["O", 0.4961, 0.337, 0.9104], ["O", 0.1648, 0.831, 0.6311], ["Nd", 0.8911, 0.5777, 0.864], ["O", 0.7929, 0.4638, 0.8174], ["O", 0.9728, 0.1877, 0.902], ["Nd", 0.2383, 0.3149, 0.7776], ["O", 0.1251, 0.6638, 0.7814], ["O", 0.3801, 0.4812, 0.7394], ["Nd", 0.5943, 0.2171, 0.6631], ["O", 0.0246, 0.0034, 0.9611], ["Nd", 0.8245, 0.0003, 0.9356], ["O", 0.9916, 0.5296, 0.9663], ["O", 0.6315, 0.9879, 0.9032], ["Nd", 0.404, 0.7881, 0.9332]]}, "structure_after_r2scan": {"lattice_angstrom": [[9.228, 5.328, 0.0], [-9.228, 5.328, 0.0], [0.0, 0.0, 46.24]], "sites_fractional": [["Si", 0.9998, 0.5021, 0.5934], ["Si", 0.1689, 0.8335, 0.5952], ["Si", 0.9999, 0.9991, 0.5936], ["Si", 0.1688, 0.3305, 0.594], ["Si", 0.3403, 0.6662, 0.5937], ["Si", 0.3361, 0.1673, 0.594], ["Si", 0.4995, 0.4966, 0.5825], ["Si", 0.6694, 0.837, 0.5926], ["Si", 0.5033, 0.0016, 0.5949], ["Si", 0.6727, 0.3366, 0.5924], ["Si", 0.8296, 0.6623, 0.594], ["Si", 0.837, 0.1674, 0.594], ["C", 0.1716, 0.668, 0.5808], ["C", 0.335, 0.9998, 0.5807], ["C", 0.1685, 0.1652, 0.5798], ["C", 0.3327, 0.498, 0.5785], ["C", 0.5022, 0.835, 0.5797], ["C", 0.5018, 0.331, 0.5783], ["C", 0.6666, 0.667, 0.5789], ["C", 0.8355, 0.0008, 0.5791], ["C", 0.6691, 0.1668, 0.58], ["C", 0.8354, 0.5023, 0.5785], ["C", 0.9997, 0.8306, 0.5809], ["C", 0.0031, 0.3351, 0.5801], ["Si", 0.1678, 0.6677, 0.5392], ["Si", 0.3329, 0.9992, 0.5392], ["Si", 0.1662, 0.1656, 0.5389], ["Si", 0.3319, 0.4995, 0.5372], ["Si", 0.5002, 0.8347, 0.5388], ["Si", 0.4999, 0.3316, 0.5371], ["Si", 0.6675, 0.6675, 0.5371], ["Si", 0.8337, 0.0008, 0.5386], ["Si", 0.6675, 0.1663, 0.539], ["Si", 0.8345, 0.5006, 0.5383], ["Si", 0.0005, 0.8324, 0.5392], ["Si", 0.0, 0.3331, 0.539], ["C", 0.1667, 0.5, 0.5247], ["C", 0.3333, 0.8333, 0.5247], ["C", 0.1667, 1.0, 0.5247], ["C", 0.3333, 0.3333, 0.5247], ["C", 0.5, 0.6667, 0.5247], ["C", 0.5, 0.1667, 0.5247], ["C", 0.6667, 0.5, 0.5247], ["C", 0.8333, 0.8333, 0.5247], ["C", 0.6667, 1.0, 0.5247], ["C", 0.8333, 0.3333, 0.5247], ["C", 0.0, 0.6667, 0.5247], ["C", 0.0, 0.1667, 0.5247], ["Si", 0.1667, 0.5, 0.4837], ["Si", 0.3333, 0.8333, 0.4837], ["Si", 0.1667, 1.0, 0.4837], ["Si", 0.3333, 0.3333, 0.4837], ["Si", 0.5, 0.6667, 0.4837], ["Si", 0.5, 0.1667, 0.4837], ["Si", 0.6667, 0.5, 0.4837], ["Si", 0.8333, 0.8333, 0.4837], ["Si", 0.6667, 1.0, 0.4837], ["Si", 0.8333, 0.3333, 0.4837], ["Si", 0.0, 0.6667, 0.4837], ["Si", 0.0, 0.1667, 0.4837], ["C", 0.1667, 0.6667, 0.4701], ["C", 0.3333, 0.0, 0.4701], ["C", 0.1667, 0.1667, 0.4701], ["C", 0.3333, 0.5, 0.4701], ["C", 0.5, 0.8333, 0.4701], ["C", 0.5, 0.3333, 0.4701], ["C", 0.6667, 0.6667, 0.4701], ["C", 0.8333, 0.0, 0.4701], ["C", 0.6667, 0.1667, 0.4701], ["C", 0.8333, 0.5, 0.4701], ["C", 0.0, 0.8333, 0.4701], ["C", 0.0, 0.3333, 0.4701], ["Si", 0.1667, 0.6667, 0.4293], ["Si", 0.3333, 0.0, 0.4293], ["Si", 0.1667, 0.1667, 0.4293], ["Si", 0.3333, 0.5, 0.4293], ["Si", 0.5, 0.8333, 0.4293], ["Si", 0.5, 0.3333, 0.4293], ["Si", 0.6667, 0.6667, 0.4293], ["Si", 0.8333, 0.0, 0.4293], ["Si", 0.6667, 0.1667, 0.4293], ["Si", 0.8333, 0.5, 0.4293], ["Si", 0.0, 0.8333, 0.4293], ["Si", 0.0, 0.3333, 0.4293], ["C", 1.0, 0.5, 0.4158], ["C", 0.1667, 0.8333, 0.4158], ["C", 0.0, 0.0, 0.4158], ["C", 0.1667, 0.3333, 0.4158], ["C", 0.3333, 0.6667, 0.4158], ["C", 0.3333, 0.1667, 0.4158], ["C", 0.5, 0.5, 0.4158], ["C", 0.6667, 0.8333, 0.4158], ["C", 0.5, 1.0, 0.4158], ["C", 0.6667, 0.3333, 0.4158], ["C", 0.8333, 0.6667, 0.4158], ["C", 0.8333, 0.1667, 0.4158], ["Si", 1.0, 0.5, 0.3748], ["Si", 0.1667, 0.8333, 0.3748], ["Si", 0.0, 0.0, 0.3748], ["Si", 0.1667, 0.3333, 0.3748], ["Si", 0.3333, 0.6667, 0.3748], ["Si", 0.3333, 0.1667, 0.3748], ["Si", 0.5, 0.5, 0.3748], ["Si", 0.6667, 0.8333, 0.3748], ["Si", 0.5, 1.0, 0.3748], ["Si", 0.6667, 0.3333, 0.3748], ["Si", 0.8333, 0.6667, 0.3748], ["Si", 0.8333, 0.1667, 0.3748], ["C", 0.1667, 0.6667, 0.3612], ["C", 0.3333, 0.0, 0.3612], ["C", 0.1667, 0.1667, 0.3612], ["C", 0.3333, 0.5, 0.3612], ["C", 0.5, 0.8333, 0.3612], ["C", 0.5, 0.3333, 0.3612], ["C", 0.6667, 0.6667, 0.3612], ["C", 0.8333, 0.0, 0.3612], ["C", 0.6667, 0.1667, 0.3612], ["C", 0.8333, 0.5, 0.3612], ["C", 0.0, 0.8333, 0.3612], ["C", 0.0, 0.3333, 0.3612], ["H", 0.1667, 0.6667, 0.3381], ["H", 0.3333, 0.0, 0.3381], ["H", 0.1667, 0.1667, 0.3381], ["H", 0.3333, 0.5, 0.3381], ["H", 0.5, 0.8333, 0.3381], ["H", 0.5, 0.3333, 0.3381], ["H", 0.6667, 0.6667, 0.3381], ["H", 0.8333, 0.0, 0.3381], ["H", 0.6667, 0.1667, 0.3381], ["H", 0.8333, 0.5, 0.3381], ["H", 0.0, 0.8333, 0.3381], ["H", 0.0, 0.3333, 0.3381], ["Si", 0.9979, 0.5084, 0.0009], ["Si", 0.1734, 0.834, 0.0002], ["Si", 0.0042, 0.9999, 0.9973], ["Si", 0.1617, 0.3329, 0.9988], ["Si", 0.3251, 0.6581, 0.0011], ["Si", 0.3389, 0.1649, 0.9996], ["Si", 0.4871, 0.4904, 0.0007], ["Si", 0.6554, 0.8236, 0.9979], ["Si", 0.4995, 0.9986, 0.9996], ["Si", 0.6674, 0.3424, 0.0012], ["Si", 0.831, 0.6674, 0.9991], ["Si", 0.8306, 0.1739, 0.9981], ["C", 0.1658, 0.6675, 0.0149], ["C", 0.3355, 1.0, 0.014], ["C", 0.1678, 0.1667, 0.0116], ["C", 0.3264, 0.4948, 0.0147], ["C", 0.496, 0.83, 0.013], ["C", 0.4977, 0.3319, 0.0146], ["C", 0.6609, 0.6623, 0.0124], ["C", 0.8307, 0.9993, 0.0092], ["C", 0.665, 0.1693, 0.0127], ["C", 0.8324, 0.5048, 0.0147], ["C", 0.0014, 0.834, 0.0121], ["C", 0.9972, 0.3359, 0.0127], ["Si", 0.1665, 0.6669, 0.0549], ["Si", 0.3339, 0.0, 0.0545], ["Si", 0.1671, 0.1666, 0.0535], ["Si", 0.3317, 0.4985, 0.0548], ["Si", 0.4992, 0.8326, 0.054], ["Si", 0.4993, 0.3328, 0.0548], ["Si", 0.6654, 0.6656, 0.0538], ["Si", 0.8328, 0.9997, 0.0529], ["Si", 0.6664, 0.1672, 0.054], ["Si", 0.8332, 0.5012, 0.0548], ["Si", 0.0004, 0.8334, 0.0537], ["Si", 0.9995, 0.3339, 0.0539], ["C", 0.1667, 0.5, 0.0679], ["C", 0.3333, 0.8333, 0.0679], ["C", 0.1667, 1.0, 0.0679], ["C", 0.3333, 0.3333, 0.0679], ["C", 0.5, 0.6667, 0.0679], ["C", 0.5, 0.1667, 0.0679], ["C", 0.6667, 0.5, 0.0679], ["C", 0.8333, 0.8333, 0.0679], ["C", 0.6667, 1.0, 0.0679], ["C", 0.8333, 0.3333, 0.0679], ["C", 0.0, 0.6667, 0.0679], ["C", 0.0, 0.1667, 0.0679], ["Si", 0.1667, 0.5, 0.1089], ["Si", 0.3333, 0.8333, 0.1089], ["Si", 0.1667, 1.0, 0.1089], ["Si", 0.3333, 0.3333, 0.1089], ["Si", 0.5, 0.6667, 0.1089], ["Si", 0.5, 0.1667, 0.1089], ["Si", 0.6667, 0.5, 0.1089], ["Si", 0.8333, 0.8333, 0.1089], ["Si", 0.6667, 1.0, 0.1089], ["Si", 0.8333, 0.3333, 0.1089], ["Si", 0.0, 0.6667, 0.1089], ["Si", 0.0, 0.1667, 0.1089], ["C", 0.1667, 0.6667, 0.1225], ["C", 0.3333, 0.0, 0.1225], ["C", 0.1667, 0.1667, 0.1225], ["C", 0.3333, 0.5, 0.1225], ["C", 0.5, 0.8333, 0.1225], ["C", 0.5, 0.3333, 0.1225], ["C", 0.6667, 0.6667, 0.1225], ["C", 0.8333, 0.0, 0.1225], ["C", 0.6667, 0.1667, 0.1225], ["C", 0.8333, 0.5, 0.1225], ["C", 0.0, 0.8333, 0.1225], ["C", 0.0, 0.3333, 0.1225], ["Si", 0.1667, 0.6667, 0.1634], ["Si", 0.3333, 0.0, 0.1634], ["Si", 0.1667, 0.1667, 0.1634], ["Si", 0.3333, 0.5, 0.1634], ["Si", 0.5, 0.8333, 0.1634], ["Si", 0.5, 0.3333, 0.1634], ["Si", 0.6667, 0.6667, 0.1634], ["Si", 0.8333, 0.0, 0.1634], ["Si", 0.6667, 0.1667, 0.1634], ["Si", 0.8333, 0.5, 0.1634], ["Si", 0.0, 0.8333, 0.1634], ["Si", 0.0, 0.3333, 0.1634], ["C", 1.0, 0.5, 0.1769], ["C", 0.1667, 0.8333, 0.1769], ["C", 0.0, 0.0, 0.1769], ["C", 0.1667, 0.3333, 0.1769], ["C", 0.3333, 0.6667, 0.1769], ["C", 0.3333, 0.1667, 0.1769], ["C", 0.5, 0.5, 0.1769], ["C", 0.6667, 0.8333, 0.1769], ["C", 0.5, 1.0, 0.1769], ["C", 0.6667, 0.3333, 0.1769], ["C", 0.8333, 0.6667, 0.1769], ["C", 0.8333, 0.1667, 0.1769], ["Si", 1.0, 0.5, 0.2178], ["Si", 0.1667, 0.8333, 0.2178], ["Si", 0.0, 0.0, 0.2178], ["Si", 0.1667, 0.3333, 0.2178], ["Si", 0.3333, 0.6667, 0.2178], ["Si", 0.3333, 0.1667, 0.2178], ["Si", 0.5, 0.5, 0.2178], ["Si", 0.6667, 0.8333, 0.2178], ["Si", 0.5, 1.0, 0.2178], ["Si", 0.6667, 0.3333, 0.2178], ["Si", 0.8333, 0.6667, 0.2178], ["Si", 0.8333, 0.1667, 0.2178], ["C", 0.1667, 0.6667, 0.2314], ["C", 0.3333, 0.0, 0.2314], ["C", 0.1667, 0.1667, 0.2314], ["C", 0.3333, 0.5, 0.2314], ["C", 0.5, 0.8333, 0.2314], ["C", 0.5, 0.3333, 0.2314], ["C", 0.6667, 0.6667, 0.2314], ["C", 0.8333, 0.0, 0.2314], ["C", 0.6667, 0.1667, 0.2314], ["C", 0.8333, 0.5, 0.2314], ["C", 0.0, 0.8333, 0.2314], ["C", 0.0, 0.3333, 0.2314], ["H", 0.1667, 0.6667, 0.2546], ["H", 0.3333, 0.0, 0.2546], ["H", 0.1667, 0.1667, 0.2546], ["H", 0.3333, 0.5, 0.2546], ["H", 0.5, 0.8333, 0.2546], ["H", 0.5, 0.3333, 0.2546], ["H", 0.6667, 0.6667, 0.2546], ["H", 0.8333, 0.0, 0.2546], ["H", 0.6667, 0.1667, 0.2546], ["H", 0.8333, 0.5, 0.2546], ["H", 0.0, 0.8333, 0.2546], ["H", 0.0, 0.3333, 0.2546], ["O", 0.4883, 0.3709, 0.7866], ["O", 0.0674, 0.7844, 0.8452], ["O", 0.9906, 0.5102, 0.6283], ["Nd", 0.9906, 0.4289, 0.8017], ["O", 0.9371, 0.8594, 0.6827], ["O", 0.0408, 0.1702, 0.6824], ["O", 0.1417, 0.6001, 0.6809], ["Nd", 0.1744, 0.0804, 0.6629], ["O", 0.3532, 0.1811, 0.6289], ["O", 0.1446, 0.3241, 0.963], ["O", 0.8041, 0.3661, 0.9043], ["O", 0.1704, 0.0102, 0.9022], ["Nd", 0.5398, 0.4073, 0.7314], ["Nd", 0.559, 0.5992, 0.6509], ["O", 0.8022, 0.7997, 0.9054], ["O", 0.3907, 0.7999, 0.7407], ["O", 0.6003, 0.7735, 0.7898], ["O", 0.5084, 0.9973, 0.9639], ["O", 0.1779, 0.7014, 0.902], ["O", 0.0714, 0.1323, 0.8098], ["O", 0.7907, 0.9749, 0.7396], ["O", 0.108, 0.783, 0.7235], ["O", 0.9969, 0.9991, 0.6288], ["O", 0.3772, 0.9823, 0.7905], ["Nd", 0.6214, 0.582, 0.9339], ["Nd", 0.8058, 0.1943, 0.7358], ["O", 0.8294, 0.6783, 0.9634], ["O", 0.6336, 0.8024, 0.9619], ["O", 0.8463, 0.1664, 0.6292], ["O", 0.3068, 0.6336, 0.9665], ["O", 0.2734, 0.0962, 0.8434], ["Nd", 0.3427, 0.9904, 0.7368], ["La", 0.3702, 0.7522, 0.799], ["O", 0.5846, 0.2118, 0.7424], ["O", 0.9062, 0.8319, 0.7865], ["O", 0.5042, 0.9993, 0.6305], ["Nd", 0.9549, 0.8654, 0.7347], ["Nd", 0.8252, 0.9984, 0.7973], ["Nd", 0.6334, 0.7873, 0.8705], ["Nd", 0.6946, 0.6114, 0.7967], ["O", 0.5566, 0.421, 0.6818], ["Nd", 0.8166, 0.9868, 0.6643], ["O", 0.3597, 0.0224, 0.6856], ["O", 0.6578, 0.592, 0.8493], ["La", 0.1612, 0.5982, 0.733], ["O", 0.8284, 0.1918, 0.9618], ["O", 0.3951, 0.774, 0.8499], ["O", 0.3632, 0.6559, 0.6286], ["Nd", 0.2381, 0.5364, 0.8661], ["O", 0.7157, 0.6318, 0.7424], ["O", 0.1964, 0.8385, 0.9651], ["O", 0.4571, 0.6388, 0.9028], ["O", 0.6711, 0.3496, 0.6266], ["Nd", 0.5773, 0.2115, 0.7988], ["O", 0.0376, 0.3563, 0.7548], ["Nd", 0.364, 0.8108, 0.6633], ["O", 0.243, 0.4892, 0.8138], ["Nd", 0.5891, 0.2042, 0.9348], ["Nd", 0.0335, 0.8043, 0.9335], ["O", 0.5876, 0.2053, 0.8499], ["O", 0.4556, 0.465, 0.966], ["O", 0.674, 0.8271, 0.6275], ["O", 0.1839, 0.0655, 0.7544], ["O", 0.5591, 0.7642, 0.6829], ["Nd", 0.0661, 0.0979, 0.8651], ["Nd", 0.9802, 0.682, 0.6619], ["Nd", 0.7758, 0.1865, 0.8715], ["O", 0.1847, 0.3389, 0.6288], ["La", 0.4626, 0.3339, 0.8614], ["Nd", 0.0264, 0.3567, 0.6597], ["Nd", 0.2774, 0.9086, 0.8694], ["Nd", 0.5716, 0.7479, 0.7347], ["O", 0.784, 0.2197, 0.6865], ["O", 0.2491, 0.3277, 0.8764], ["O", 0.8013, 0.6519, 0.6291], ["Nd", 0.2542, 0.2354, 0.9328], ["O", 0.99, 0.4267, 0.8532], ["O", 0.812, 0.0045, 0.8476], ["O", 0.6745, 0.3703, 0.9664], ["O", 0.3591, 0.1614, 0.9642], ["O", 0.779, 0.1903, 0.7892], ["Nd", 0.1448, 0.9524, 0.8029], ["Nd", 0.0029, 0.3951, 0.9334], ["O", 0.4929, 0.3369, 0.9103], ["O", 0.1686, 0.8326, 0.6317], ["Nd", 0.8762, 0.5654, 0.8594], ["O", 0.8041, 0.4782, 0.813], ["O", 0.9676, 0.1813, 0.903], ["Nd", 0.2408, 0.3245, 0.7784], ["O", 0.1326, 0.651, 0.7813], ["O", 0.3827, 0.4972, 0.7412], ["Nd", 0.5773, 0.2134, 0.6641], ["O", 0.0165, 0.9994, 0.9608], ["Nd", 0.8176, 0.995, 0.9355], ["O", 0.9942, 0.5309, 0.9662], ["O", 0.6274, 0.9936, 0.9036], ["Nd", 0.4015, 0.7908, 0.9336]]}, "definitions": "The barrier for holes is the channel's valence edge less the insulator's, and that for electrons is the insulator's conduction edge less the channel's. By our own rule, the glass's valence edge passes over one filled level for every 20 anions, which in oxides usually puts it 0.2 to 0.7 eV under the highest, and with nitrogen can put it further. Its conduction edge passes over up to as many empty levels that are spread over fewer than ten atoms.", "notes_on_the_results": {"caveats": ["Half or more of this design's stacks partly crystallised, so its mean barriers aren't those of a wholly amorphous insulator."]}, "run_times": ["r²SCAN and HSE06 on the channel's crystal in our DFT code (8 atoms): 8 s on 16 vCPUs (Intel Xeon).", "melt, quench and vibrations of the glass with PET-MAD, 6 runs (95 atoms): 1,257 to 1,837 s each on 4 vCPUs (AMD EPYC).", "r²SCAN relaxation of the glass in our DFT code, 6 runs (95 atoms): 198 to 1,116 s each on 16 vCPUs (Intel Xeon).", "levels of the glass in our DFT code, once with HSE06 and twice with dielectric-dependent PBE0, 6 runs (95 atoms): 333 to 996 s each on 16 vCPUs (AMD EPYC, Intel Xeon).", "melt and quench of the insulator on the channel with PET-MAD, 10 runs (265 atoms): 1,030 to 1,501 s each on 16 vCPUs (AMD EPYC).", "r²SCAN relaxation of the stack in our DFT code, 10 runs (361 atoms): 321 to 881 s each on 16 vCPUs (Intel Xeon)."]}